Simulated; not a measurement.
{"formula": "Sc6Si2SbSe3", "space_group": "C2/m", "property": "Mössbauer parameters", "of": {"nucleus": "121Sb"}, "method": {"name": "r²SCAN", "program": "dft", "known_error": "In our tests its isomer shifts missed 16 measured ones by 0.5 mm/s on average, and its quadrupole couplings missed 83 measured ones of various elements, three of them Sb's, by 10% in the median."}, "notes": ["The parameters are for atoms at rest. Velocities are for the γ ray of 37.13 keV. The coupling is eQVzz, for the ground level's tabulated quadrupole moment Q of −543 mb (Stone, IAEA, INDC(NDS)-0833, 2021).", "The isomer shift is against InSb, from the density at the nucleus by a straight line that is fitted to the measured shifts of 16 sites. In our tests that line put InSb itself at +0.47 mm/s, and not at zero. How well it ranks similar crystals hasn't been tested.", "Spin–orbit coupling is left out, which can move the gradients at and beside Sb. In our tests it moved some heavy elements' by next to nothing, and Bi's in Bi₂Se₃ by over half."], "caution": "Some of these results are doubtful; see the notes after them.", "structure": {"cell": {"a": 17.157, "b": 3.912, "c": 7.907, "beta": 103.74}, "sites": [["Sc", "4i", 0.1712, 0, 0.5761], ["Sc", "4i", 0.1717, 0, 0.1027], ["Sc", "4i", 0.4929, 0, 0.7376], ["Si", "4i", 0.3325, 0, 0.664], ["Sb", "2a", 0, 0, 0], ["Se", "2c", 0, 0, 0.5], ["Se", "4i", 0.3355, 0, 0.166]], "relaxed_in": "r²SCAN", "starting_structure": "a calculated one from the Alexandria database"}, "values": {"sites": {"Sb": {"isomer_shift_mm_per_s": 1.37, "quadrupole_coupling_mm_per_s": 0.49, "Vzz_1e21_V_per_m2": -1.13, "asymmetry": 0.32, "Vzz_axis": "at 51° to its shortest bond (to Sc)"}}}, "ground_state": {"method": "r²SCAN", "program": "dft", "energy_above_hull_meV_per_atom": 40, "magnetic_order": "none"}, "notes_on_the_results": {"notes": ["At Sb, a coarser mesh of k-points changes the quadrupole coupling by 0.04 mm/s.", "By Löwdin's projections, Sb's valence shell holds 1.57 s and 4.06 p electrons, of which the p orbital along the axis of Vzz holds 1.38 electrons, and the two across it 1.34 each on average. These counts move charge from anions to cations, so they compare only between sites with like neighbours, and to about 0.03 electron. In our tests an imbalance of under 0.2 electron followed the gradient poorly. In a few test crystals an s electron was worth about −19 mm/s of shift, and a p electron +1."]}, "run_times": {"this_property": ["r²SCAN single point with electric field gradients, 2 runs (12 atoms): 14 s (405 k-points) and 44 s (756 k-points) on 16 vCPUs (Intel Xeon).", "r²SCAN single point (12 atoms, 405 k-points): 21 s on 16 vCPUs (Intel Xeon).", "Together these used 21 vCPU-minutes."]}}